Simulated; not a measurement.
{"formula": "CrSnS3", "space_group": "R-3", "property": "electric field gradients and quadrupole couplings", "method": {"name": "r²SCAN+rVV10", "program": "dft", "known_error": "In our tests on 74 crystals, none a known magnet or with a U, 83 quadrupole couplings lay typically 10% from the measured ones, but small ones can be far off, and in four salts with nearly degenerate d orbitals Fe's Mössbauer splittings were mostly 1.6 to 3 times too large."}, "notes": ["The gradients are for atoms at rest. Vzz is the tensor's principal value of largest size. A coupling is the size of eQVzz/h, for the isotope's tabulated quadrupole moment Q (Stone, IAEA, INDC(NDS)-0833, 2021). A site's number counts its element's sites in the structure's order.", "Spin–orbit coupling is left out, which can move the gradients at and beside Sn. In our tests it moved some heavy elements' by next to nothing, and Bi's in Bi₂Se₃ by over half.", "The gradients are those of the magnetic state, whose order, uneven filling of the orbitals or slight distortion can give a site a gradient or an asymmetry that the structure's symmetry forbids. Where it makes a site's atoms differ, the largest is given. An NQR line leaves out the hyperfine field of that order, which would split it.", "The remaining notes are on the crystal's structure and ground state.", "Without a U, the gap in r²SCAN+rVV10 of a compound with moments on an open d shell can be several times too narrow.", "r²SCAN+rVV10 can choose the wrong magnetic order, or give one to a crystal that really has none."], "caution": "The crystal's structure or ground state is in some doubt; see the notes after the results.", "structure": {"cell": {"a": 6.187, "c": 37.921}, "sites": [["Cr", "6c", 0, 0, 0.0899], ["Cr", "6c", 0, 0, 0.424], ["Sn", "6c", 0, 0, 0.2319], ["Sn", "6c", 0, 0, 0.3219], ["S", "18f", 0, 0.3405, 0.7215], ["S", "18f", 0.0016, 0.6339, 0.7933]], "relaxed_in": "r²SCAN+rVV10", "starting_structure": "a guess, made by putting other elements into a structure that a learned potential had relaxed, and scaling its cell"}, "values": {"sites": {"Cr1": {"Vzz_1e21_V_per_m2": 0.45, "asymmetry": 0.0, "isotope": "53Cr", "quadrupole_coupling_size_MHz": 1.64, "highest_NQR_line_MHz": 0.822}, "Cr2": {"Vzz_1e21_V_per_m2": 0.46, "asymmetry": 0.0, "isotope": "53Cr", "quadrupole_coupling_size_MHz": 1.67, "highest_NQR_line_MHz": 0.834}, "Sn1": {"Vzz_1e21_V_per_m2": 12.3, "asymmetry": 0.0}, "Sn2": {"Vzz_1e21_V_per_m2": -5.94, "asymmetry": 0.0}, "S1": {"Vzz_1e21_V_per_m2": 4.69, "asymmetry": 0.67, "Vzz_axis": "towards a neighbouring Sn", "isotope": "33S", "quadrupole_coupling_size_MHz": 7.86, "highest_NQR_line_MHz": 4.22}, "S2": {"Vzz_1e21_V_per_m2": 8.24, "asymmetry": 0.55, "Vzz_axis": "at 75° to its shortest bond (to Cr)", "isotope": "33S", "quadrupole_coupling_size_MHz": 13.8, "highest_NQR_line_MHz": 7.26}}}, "ground_state": {"method": "r²SCAN+rVV10", "program": "dft", "energy_above_hull_meV_per_atom": 65, "magnetic_order": "antiferromagnetic", "kind_of_order_is_decided_in_this_method": false}, "notes_on_the_results": {"notes": ["By Löwdin's projections, S1's p orbital along the axis of Vzz holds 1.47 electrons, and the two across it 1.61 each on average; S2's p orbital along the axis of Vzz holds 1.38 electrons, and the two across it 1.60 each on average. These counts move charge from anions to cations, so they compare only between sites with like neighbours, and to about 0.03 electron. In our tests such counts followed large changes of a gradient, but not always those of about 10%.", "The remaining notes are on the crystal's structure and ground state.", "The crystal's relaxation began in space group R-3 with 10 atoms in the primitive cell, and didn't keep that symmetry.", "The magnetic order is undecided, since the lowest states are too close to rank with confidence.", "The pattern of the opposed spins is in doubt, since the order that was lowest in rougher runs seems to lack a change of structure by which the ground state gained."]}, "run_times": {"this_property": ["r²SCAN+rVV10 single point with electric field gradients (40 atoms, 64 k-points, spin-polarised): 1.7 min on 16 vCPUs (AMD EPYC).", "r²SCAN+rVV10 single point (40 atoms, 64 k-points, spin-polarised): 92 s on 16 vCPUs (AMD EPYC).", "Together these used 52 vCPU-minutes."]}}